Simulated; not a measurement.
{"formula": "NbCoP", "space_group": "P2_1/m", "property": "altermagnetism and spin splitting", "method": {"name": "r²SCAN", "program": "dft", "known_error": "Its classing of a given order agreed with a second analysis for all 137 antiferromagnets in our tests, so it is as sure as the calculated order and structure."}, "notes": ["The remaining notes are on the crystal's structure and ground state.", "r²SCAN puts the magnetic metals Cr, Fe and Co too low in energy beside many of their compounds, so one that has been made can seem unstable, most of all where that element is among its competing phases."], "caution": "The crystal's structure or ground state is in some doubt; see the notes after the results.", "structure": {"cell": {"a": 6.069, "b": 3.598, "c": 10.429, "beta": 90.39}, "sites": [["Nb", "2e", 0.0248, 0.25, 0.2112], ["Nb", "2e", 0.5262, 0.25, 0.1167], ["Nb", "2e", 0.6474, 0.25, 0.4225], ["Co", "2e", 0.0121, 0.25, 0.5865], ["Co", "2e", 0.1438, 0.25, 0.9589], ["Co", "2e", 0.6378, 0.25, 0.7041], ["P", "2e", 0.2245, 0.25, 0.4119], ["P", "2e", 0.2725, 0.25, 0.7482], ["P", "2e", 0.7751, 0.25, 0.9193]], "relaxed_in": "r²SCAN", "starting_structure": "a calculated one from the Alexandria database"}, "values": {"is_altermagnet": false, "largest_spin_moment_within_a_sphere_μB": 0.55}, "ground_state": {"method": "r²SCAN", "program": "dft", "energy_above_hull_meV_per_atom": 40, "magnetic_order": "antiferromagnetic", "kind_of_order_is_decided_in_this_method": false}, "notes_on_the_results": {"notes": ["In the calculated order, spins are parallel out to 4.76 Å, and opposed in all of the Co3–Co3 pairs at 4.91 Å and in none of the Co2–Co3 pairs at 5.39 Å. That leaves out the Co atoms with smaller moments. An element's sites are numbered as they come in the structure. The real crystal's pattern can be another.", "It isn't an altermagnet, since a translation takes one spin's atoms to the other's, which makes the two spins' bands the same at every k-point. None of the orders that were searched is one.", "The remaining notes are on the crystal's structure and ground state.", "The crystal lies 40 meV per atom above another structure of this formula, one from the Materials Project in space group Pnma.", "The magnetic order is undecided, since the lowest states are too close to rank with confidence. DFT often gives a metal weak moments that the real one lacks, so this one's may not be real."]}}